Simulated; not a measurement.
{"formula": "CaCo5Zn7", "space_group": "Imm2", "property": "relaxed structure and formation energy", "method": {"name": "r²SCAN", "program": "dft", "known_error": "On magnetic metals in our tests, it missed measured formation enthalpies by 0.08 eV per atom and volumes by 2% on average. Its competing phases and elements may have used any of our builds. Put on one zero, their energies agreed within 0.13 meV per atom in nine of ten, but about one magnetic run in fifty ended in another state."}, "notes": ["A learned potential took the relaxation's first steps, and DFT finished it. No distortion of lower symmetry was looked for, except any that an order of spins or orbitals brings, so the crystal may be unstable against one.", "The hull is built from a list of measured and predicted phases of these elements, in the same method. Most of those were relaxed by a learned potential and then loosely by DFT, which in a few left the potential's cell as it was.", "In our tests the cohesive energies of 22 transition metals missed by 0.4 eV per atom on average, and a compound carries its elements' errors in proportion.", "The states at the Fermi level are averaged over about 0.1 eV.", "A label such as Co1 counts that element's sites, in the structure's order.", "Our list of phases has no other structure of this formula, so none was compared.", "r²SCAN puts the magnetic metals Cr, Fe and Co too low in energy beside many of their compounds, so one that has been made can seem unstable, most of all where that element is among its competing phases. In our tests, the formation energies of CoSb, Co₂P, Zr₂Co, HfCo₂, FeGe, FeSi and Cr₃Si lay about 0.1 to 0.2 eV per atom above measured ones, but those of Pt's alloys with Cr or Fe (CrPt₃, FePt, FePt₃ and Fe₃Pt) lay about as far below.", "r²SCAN can give a metal moments that are too large, or that the real one lacks, and can choose the wrong order."], "values": {"formation_energy_eV_per_atom": -0.102, "energy_above_hull_meV_per_atom": 41, "cohesive_energy_eV_per_atom": 2.87, "band_gap_eV": 0.0, "states_at_fermi_level_per_eV_per_atom": 0.27, "unenhanced_sommerfeld_coefficient_mJ_per_K2_per_mol_of_atoms": 0.65, "density_g_per_cm3": 7.31, "volume_Å3_per_atom": 13.84, "magnetic_order": "ferromagnetic", "kind_of_order_is_decided_in_this_method": true, "net_moment_μB_per_formula_unit": 6.99, "dimensions_of_bonding": 3, "is_polar": true, "nearest_neighbours_Å": {"Co–Co": 2.42, "Co–Zn": 2.47, "Ca–Zn": 2.87}, "neighbours": {"Ca": "10 Zn at 2.87 to 3.18 Å and 10 Co (2 at 3.18, 4 at 3.19 and 4 at 3.36 Å)", "Co1": "4 Co at 2.43 Å, 6 Zn (2 at 2.56, 2 at 2.58 and 2 at 2.80 Å) and 2 Ca at 3.18 Å [distorted icosahedron]", "Co2": "3 Co (1 at 2.42, 1 at 2.43 and 1 at 2.46 Å), 7 Zn at 2.47 to 2.61 Å and 2 Ca at 3.19 and 3.36 Å [icosahedron]", "Zn1": "4 Co at 2.59 Å, 9 Zn at 2.59 to 3.16 Å and 1 Ca at 2.91 Å", "Zn2": "6 Co (4 at 2.55 and 2 at 2.58 Å), 7 Zn (2 at 2.78, 1 at 2.85 and 4 at 3.10 Å) and 1 Ca at 2.87 Å", "Zn3": "4 Co at 2.50 Å, 6 Zn (2 at 2.59, 2 at 2.71 and 2 at 2.72 Å) and 2 Ca at 3.18 Å [distorted icosahedron]", "Zn4": "5 Co (2 at 2.47, 2 at 2.52 and 1 at 2.80 Å), 5 Zn at 2.67 to 2.82 Å and 2 Ca at 3.07 Å [distorted icosahedron]", "Zn5": "5 Co (1 at 2.56, 2 at 2.60 and 2 at 2.61 Å), 8 Zn (4 at 2.67 to 2.71 and 4 at 3.10 to 3.16 Å) and 1 Ca at 2.94 Å"}, "lowest_mixture_of_other_formulas": [{"formula": "Co", "share_of_atoms": 0.385}, {"formula": "CaZn5", "space_group": "P6/mmm", "share_of_atoms": 0.342, "formation_energy_eV_per_atom": -0.263, "structure_is_from": "the Materials Project"}, {"formula": "Ca4Zn51", "space_group": "R-3", "share_of_atoms": 0.273, "formation_energy_eV_per_atom": -0.196, "structure_is_from": "the Materials Project"}], "energy_above_that_mixture_meV_per_atom": 41}, "structure": {"cell": {"a": 4.883, "b": 8.543, "c": 8.627}, "sites": [["Ca", "2a", 0, 0, 0], ["Co", "2b", 0, 0.5, 0.264], ["Co", "8e", 0.2478, 0.2455, 0.7599], ["Zn", "2a", 0, 0, 0.3376], ["Zn", "2a", 0, 0, 0.6677], ["Zn", "2b", 0, 0.5, 0.7363], ["Zn", "4d", 0, 0.282, 0.5067], ["Zn", "4d", 0, 0.3438, 0.0102]], "relaxed_in": "r²SCAN", "before_relaxation": {"source": "a calculated one from the Alexandria database", "space_group": "Imm2", "cell": {"a": 4.962, "b": 8.569, "c": 8.636}, "sites": [["Ca", "2a", 0, 0, 0], ["Co", "2b", 0, 0.5, 0.2665], ["Co", "8e", 0.2464, 0.2451, 0.7595], ["Zn", "2a", 0, 0, 0.3388], ["Zn", "2a", 0, 0, 0.6679], ["Zn", "2b", 0, 0.5, 0.7356], ["Zn", "4d", 0, 0.2849, 0.5055], ["Zn", "4d", 0, 0.3434, 0.0119]]}}, "notes_on_the_results": {"notes": ["The formation energy is relative to fcc Ca, ferromagnetic fcc Co (lower in r²SCAN than its usual form) and hcp Zn."]}, "run_times": {"relaxation_and_ground_state": ["The learned potential PET-OMat, first guess at the structure, which DFT may not use (13 atoms): 11 s on 4 vCPUs (AMD EPYC).", "r²SCAN single point, 2 runs (13 atoms): 19 s (48 k-points, spin-polarised) and 23 s (256 k-points, light settings) on 4 vCPUs (AMD EPYC).", "r²SCAN single point, 16 runs (spin-polarised): from 15 s (13 atoms, 256 k-points, light settings) to 3.3 min (52 atoms, 160 k-points) on 16 vCPUs (AMD EPYC), summing to 13 min.", "r²SCAN relaxation, 6 runs (spin-polarised): from 32 s (13 atoms, 256 k-points, 5 steps) to 5.8 min (52 atoms, 160 k-points, 4 steps) on 16 vCPUs (AMD EPYC), summing to 11 min.", "r²SCAN single point with band energies (13 atoms, 640 k-points, bands at 228 k-points, spin-polarised): 88 s on 16 vCPUs (AMD EPYC).", "Together these used 7.0 vCPU-hours."]}}